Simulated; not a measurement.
{"formula": "Rb7N12Cl", "space_group": "R-3", "property": "magnetic ground state among collinear orders", "method": {"name": "r²SCAN", "program": "dft", "known_error": "On metals with no moment on V to Ni or in an f shell in our tests, it told rightly whether a magnet has a net moment or is an antiferromagnet in 4 of 7, gave moments to 7 of 18 that have no magnetic order, and made weak magnets' moments several times too large. Its competing phases and elements may have used any of our builds. Put on one zero, their energies agreed within 0.13 meV per atom in nine of ten, but about one magnetic run in fifty ended in another state."}, "notes": ["The moments are spins alone, and a site's is that within a sphere whose radius is about 0.4 of its atom's shortest bond.", "A label such as N1 counts that element's sites, in the structure's order.", "The polarisation is averaged over about 0.1 eV.", "r²SCAN can give a metal moments that are too large, or that the real one lacks, and can choose the wrong order."], "caution": "Some of these results are doubtful; see the notes after them.", "values": {"magnetic_order": "ferromagnetic", "kind_of_order_is_decided_in_this_method": true, "net_moment_μB_per_formula_unit": 6.0, "magnetisation_T": 0.17, "site_moments_μB": {"N1": 0.16, "N2": 0.15}, "spin_polarisation_at_fermi_level_percent": 100, "whole_band_gap_of_the_insulating_spin_eV": 5.38, "list_of_orders": [{"order": "parallel spins", "energy_meV_per_magnetic_atom": 0}, {"order": "parallel spins (0.2 μB on only 1/3 of the N)", "energy_meV_per_magnetic_atom": 16.9}, {"order": "spins opposed in all of the N1–N1 pairs at 3.33 Å (0.2 μB on only 2/3 of the N)", "energy_meV_per_magnetic_atom": 19.2}, {"order": "no moments", "energy_meV_per_magnetic_atom": 65}]}, "structure": {"cell": {"a": 14.177, "c": 7.1}, "sites": [["Rb", "3a", 0, 0, 0], ["Rb", "18f", 0.0494, 0.2408, 0.6664], ["N", "18f", 0.0451, 0.244, 0.246], ["N", "18f", 0.0477, 0.2374, 0.0814], ["Cl", "3b", 0, 0, 0.5]], "relaxed_in": "r²SCAN", "starting_structure": "a calculated one from the Alexandria database"}, "ground_state": {"method": "r²SCAN", "program": "dft", "energy_above_hull_meV_per_atom": 46}, "notes_on_the_results": {"notes": ["By their coarse meshes of k-points, the list's energies can be several meV off.", "This is the lowest state found from seven collinear starts. The list's distances and energies, per N, are from rougher runs with fewer k-points, on the structure relaxed from parallel spins. With the two compared states relaxed and with the full k-points, the best other state lies 13.6 meV per N higher.", "The best other state has relaxed into a structure that differs from the ground state's by a strain of up to 4.9% and shifts of up to 0.18 Å. A start with parallel spins that is relaxed from there reaches no clearly lower form.", "It is a half-metal, with its gap in the minority spin."]}}